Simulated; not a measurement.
{"formula": "MgAl2", "space_group": "P6_3/mmc", "property": "orbital make-up of the electronic states", "method": {"name": "r²SCAN, with Löwdin's projections of the states", "program": "our DFT code", "known_error": "In our tests on 61 crystals, our DFT code and VASP agreed within 0.05 eV on a centre and 1 point on a share nine times in ten, but another choice of orbitals often changes a share by 10 to 60% of itself, and typically moves a centre by 0.1 eV, or by 0.3 for an early metal's d and 0.7 for a metal's p."}, "notes": ["Our DFT code projects the states on free atoms' orbitals, made orthogonal by Löwdin's method, and our own script averages over energy, so counts and shares are approximate.", "A shell's centre is the mean energy of the middle 80% of its filled states, over all its element's atoms, and its marks are the means around their 10% and 90% points. Its count includes its share of the bonds, so a formally empty shell has one too.", "Energies are from the Fermi level, and states are counted down to −17 eV. A shell may have gaps between its marks, so its centre is a mean and needn't be a level. Weight in a distant band can pull a mark far out, and the centre too.", "Densities of states are of both spins, and are converged to about 5%, except beside narrow peaks and in dips. Those at the Fermi level are averaged over about 0.1 eV, so beside a steep edge they take in its tail."], "caution": "Some of these results are doubtful; see the notes after them.", "structure": {"cell": {"a": 5.412, "c": 8.681}, "sites": [["Mg", "4f", "1/3", "2/3", 0.0652], ["Al", "2a", 0, 0, 0], ["Al", "6h", 0.8294, 0.6588, 0.25]], "relaxed_in": "r²SCAN", "starting_structure": "a calculated one from the Alexandria database"}, "values": {"filled_shells": {"Al 3p": {"electrons_per_atom": 2.5, "centre_eV": -3.81, "lower_mark_eV": -7.8, "upper_mark_eV": -0.8}}, "states_at_the_fermi_level_per_eV_per_atom": 0.37, "mean_states_per_eV_per_atom_in_ranges_from_the_fermi_level": {"−1.5 to 0 eV": 0.38, "−0.3 to 0 eV": 0.42, "0 to 0.3 eV": 0.31, "0 to 1.5 eV": 0.39}, "shares_at_the_fermi_level_percent": {"Al 3p": 54, "the rest": 46}, "states_at_the_fermi_level_per_eV_per_atom_of_its_element": {"Al 3p": 0.3}}, "ground_state": {"method": "r²SCAN", "program": "our DFT code", "energy_above_hull_meV_per_atom": 0, "magnetic_order": "none"}, "notes_on_the_results": {"notes": ["Within 1.5 eV of the Fermi level the density of states, per eV and atom and averaged over about 0.1 eV, is highest (0.48) at +0.75 eV. Within 1.5 eV of the Fermi level it is lowest (0.30) at +0.15 eV.", "The rest of the states lies in shells that aren't named, such as most elements' outer s, or in no orbital, as between the atoms. At the Fermi level it is so large that the named shells are a poor description. Most metals' empty p shells aren't projected on, so their neighbours' counts and shares take in part of that weight."]}, "run_times": {"this_property": ["Our DFT code, r²SCAN single point with density of states (12 atoms, 256 k-points, 1,568-point k-mesh for the density of states): 10 s on 16 vCPUs (Intel Xeon)."]}}